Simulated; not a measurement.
{"formula": "ZrNi9Al2", "space_group": "P4/mmm", "property": "magnetic moments under pressure", "method": {"name": "r²SCAN, from cells of slightly less and more volume with the shape and atoms relaxed, at 0 K", "program": "dft", "known_error": "In our tests of r²SCAN on three strongly magnetic metals, the net moment's fall with pressure was within 12% of the measured one in two of them, but three times too small in YFe₂, and in 29 crystals whose d ln m/d ln V was 1 or more, another meta-GGA found no magnetic order in half, and typically differed by a factor of two in the rest."}, "caution": "The crystal's structure or ground state is in some doubt; see the notes after the results.", "values": {"log_moment_slope_with_log_volume": 1.29, "hydrostatic_bulk_modulus_GPa": 196}, "structure": {"cell": {"a": 3.617, "c": 10.614}, "sites": [["Zr", "1a", 0, 0, 0], ["Ni", "1c", 0.5, 0.5, 0], ["Ni", "2e", 0, 0.5, 0.5], ["Ni", "2h", 0.5, 0.5, 0.3397], ["Ni", "4i", 0, 0.5, 0.1798], ["Al", "2g", 0, 0, 0.3404]], "relaxed_in": "r²SCAN", "starting_structure": "a calculated one from the Alexandria database"}, "ground_state": {"method": "r²SCAN", "program": "dft", "energy_above_hull_meV_per_atom": 11, "magnetic_order": "ferromagnetic", "kind_of_order_is_decided_in_this_method": false}, "notes_on_the_results": {"notes": ["With 2% less and more volume (steps of 0.02 in ln V), and the shape and atoms relaxed, in the same magnetic order, the pressure changes by +4.10 and −3.75 GPa, which is a bulk modulus of 196 GPa. Each 1% of volume changes a by 0.33% and c by 0.34%.", "The integral of the spin density's size, which is 0.21 μB per atom, changes by −2.54% when squeezed and by +2.63% when stretched, so d ln m/d ln V is 1.29. The net moment changes by −0.023 and +0.023 μB per formula unit.", "The remaining notes are on the crystal's structure and ground state.", "The magnetic order is undecided, since the lowest states are too close to rank with confidence. DFT often gives a metal weak moments that the real one lacks, so this one's may not be real."]}, "run_times": {"this_property": ["r²SCAN relaxation in a fixed cell, 7 runs (12 atoms, 600 k-points, spin-polarised): from 16 s (1 step) to 51 s (3 steps) on 16 vCPUs, summing to 3.4 min."]}}